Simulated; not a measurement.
{"formula": "Na2Mn2OSe2", "space_group": "I4/mmm", "property": "magnetocrystalline anisotropy and orbital moments", "method": {"name": "r²SCAN with spin–orbit coupling, in the projected form, by second variation, without the spins' canting", "program": "dft", "known_error": "On insulators with first-row d³ or high-spin d⁵ ions in our tests, it missed the measured anisotropy by up to 0.35 meV per magnetic atom. On eight of those in the DFT code, second variation missed by up to 0.13 meV, which was half of that crystal's measured value, and gave the wrong sign for one with a tiny anisotropy. r²SCAN has no unique form for spins that can tilt. On 60 random magnets with small cells, in the DFT code but with older PAW data and coarser k-meshes, the spin–orbit part in its multicollinear form, which we trust less, differed from the projected form's by a median of 21%, and had the other sign for 6."}, "notes": ["In the calculated order, spins are opposed in all of the Mn–Mn pairs at 2.95 Å and in none at 4.17 Å. The real crystal's pattern can be another.", "The anisotropy is for 0 K, and includes the dipolar energy. We haven't tested the orbital moments against measurements.", "The remaining notes are on the crystal's structure and ground state.", "r²SCAN can choose the wrong magnetic order, or give one to a crystal that really has none."], "caution": "Some of these results are doubtful; see the notes after them.", "values": {"anisotropy_constant_MJ_per_m3": 0.19, "anisotropy_energy_meV_per_magnetic_atom": 0.076, "easy_axis": "c", "direction_is_clear_of_the_known_error": false, "orbital_moments_μB": {"spins along c": {"Mn": 0.004}, "spins along a": {"Mn": 0.008}}}, "structure": {"cell": {"a": 4.169, "c": 14.813}, "sites": [["Na", "4e", 0, 0, 0.1718], ["Mn", "4c", 0, 0.5, 0], ["O", "2a", 0, 0, 0], ["Se", "4e", 0, 0, 0.3723]], "relaxed_in": "r²SCAN", "starting_structure": "a calculated one from the Alexandria database"}, "ground_state": {"method": "r²SCAN", "program": "dft", "energy_above_hull_meV_per_atom": 9, "magnetic_order": "antiferromagnetic"}, "notes_on_the_results": {"notes": ["Spin–orbit coupling is added to the collinear state by second variation. In r²SCAN the spin moments within atomic spheres are Mn ±3.98 μB. Without spin–orbit coupling, and on a rough k-mesh, the gap is about 1.5 eV.", "The easy axis comes out as c. Spins at right angles to it, along a, cost 0.076 meV per magnetic atom more, so K = 0.189 MJ/m³. In our tests on insulators semilocal functionals have missed by as much as this K, so which direction is easiest is in some doubt.", "In meV per magnetic atom, the energy along a less that along c is made of −0.004 from spin–orbit coupling in second variation and +0.080 from the dipolar fields between the atoms (without a sample's shape). Half the change in each element's spin–orbit energy is Na +0.000, Mn +0.003, O +0.005, Se −0.012. That splits what two elements cause together equally between them, and would add up to the first part if second order were exact.", "Orbital moments are means over a site's atoms, projected on orthogonalised (Löwdin) atomic orbitals, in second variation, and positive where parallel to the atom's spin.", "The dipolar part is summed over the spin density of the run without spin–orbit coupling. It leaves out each atom's field on itself, taking an atom to be all the points that lie nearest to it. With touching spheres as the atoms, it would be +0.095 meV per magnetic atom, in place of +0.080.", "In its projected form, r²SCAN sees the spin density only along the direction that is being tested, so a tilt of the spins away from that direction has no exchange field. Symmetry lets the spins cant when they lie along some of these directions. The projected form leaves out the energy of that canting, which can exceed the whole anisotropy, and reverse its sign. Second variation in the multicollinear form, which includes canting but can also give an ion a false anisotropy, above all one of spin ½, would make the whole energy along a less that along c +0.066 meV per magnetic atom, in place of +0.076.", "The finest k-mesh has 512 points, with a smearing of 0.05 eV. The directions are compared by their free energies at that smearing. The PAW data and the cutoff, of 594 eV, are the defaults of the DFT code.", "The remaining notes are on the crystal's structure and ground state.", "Without a U, the gap in r²SCAN of a compound with moments on an open d shell can be several times too narrow."]}, "run_times": {"this_property": ["r²SCAN single point (7 atoms, 64 k-points, spin-polarised): 20 s on 4 vCPUs (Intel Xeon).", "NumPy and SciPy, dipolar sum over the spin density: 7 s on 4 vCPUs (Intel Xeon).", "r²SCAN single point with force-theorem magnetic anisotropy, continued from the converged state, 3 runs (7 atoms, 64 k-points, spin-polarised): from 33 s to 2.3 min (512-point k-mesh for the non-self-consistent bands) on 4 vCPUs (Intel Xeon), summing to 4.4 min.", "Together these used 19 vCPU-minutes."]}}